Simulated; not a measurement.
{"formula": "La2MgAl2", "space_group": "Cmmm", "property": "magnetic ground state among collinear orders", "method": {"name": "r²SCAN", "program": "dft", "known_error": "On metals with no moment on V to Ni or in an f shell in our tests, it told rightly whether a magnet has a net moment or is an antiferromagnet in 4 of 7, gave moments to 7 of 18 that have no magnetic order, and made weak magnets' moments several times too large. Its competing phases and elements may have used any of our builds. Put on one zero, their energies agreed within 0.13 meV per atom in nine of ten, but about one magnetic run in fifty ended in another state."}, "notes": ["The moments are spins alone, and a site's is that within a sphere whose radius is about 0.4 of its atom's shortest bond."], "caution": "Some of these results are doubtful; see the notes after them.", "values": {"magnetic_order": "ferromagnetic", "kind_of_order_is_decided_in_this_method": false, "net_moment_μB_per_formula_unit": 0.31, "magnetisation_T": 0.026, "site_moments_μB": {"La": 0.04}, "spin_polarisation_at_fermi_level_percent": -19, "list_of_orders": [{"order": "parallel spins", "energy_meV_per_magnetic_atom": 0}, {"order": "no moments", "energy_meV_per_magnetic_atom": 1.5}]}, "structure": {"cell": {"a": 4.568, "b": 15.619, "c": 3.897}, "sites": [["La", "4i", 0, 0.1243, 0], ["Mg", "2c", 0.5, 0, 0.5], ["Al", "4j", 0, 0.2951, 0.5]], "relaxed_in": "r²SCAN", "starting_structure": "a calculated one from the Alexandria database"}, "ground_state": {"method": "r²SCAN", "program": "dft", "energy_above_hull_meV_per_atom": 64}, "notes_on_the_results": {"notes": ["By their coarse meshes of k-points, the list's energies can be several meV off.", "The polarisation is averaged over about 0.1 eV, and is negative since it favours the minority spin.", "The magnetic order is undecided, since the lowest states are too close to rank with confidence. One of them has no moments, and the values are for another. DFT often gives a metal weak moments that the real one lacks, so this one's may not be real.", "No state is clearly lower than this one, of those found from seven collinear starts. The list's distances and energies, per La, are from rougher runs with fewer k-points, on the structure relaxed from parallel spins. With the full k-points, and relaxed only where that promised a gain, the best other state lies 0.5 meV per La higher. Most of the moment lies outside the spheres of the atoms that count as magnetic, so these energies aren't couplings between those atoms' spins. One rougher run, whose opposed spins are slight within the atomic spheres, ended 1.7 meV per La below parallel spins, and isn't counted among the other states."]}}